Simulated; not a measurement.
{"formula": "BaFe3(PO4)3", "space_group": "Imma", "property": "surface energy and band edges", "of": {"face": "(1 1 0)", "terminations": ["Fe, with O at 0.69 Å beneath it as cut", "O, with Fe at 0.30 Å beneath it as cut"]}, "method": {"name": "r²SCAN+U (U = 2.5 eV on Fe) on a slab", "program": "dft"}, "notes": ["The cut breaks 8.8 Fe–O (2.00 to 2.13 Å) and 3.5 Ba–O (2.79 Å) bonds per nm², for the two new faces together.", "The slab's two sides differ, so its energy and stress are their means, and any pair of numbers is in the order of the terminations.", "In the slab, the orbitals that have a U started from the crystal's own filling. The free atoms were slightly shaken. The outer ions' other fillings weren't searched, and one may lie lower.", "The slab is bare and stoichiometric. A learned potential (PET-OMat) chose its cut and starting positions, from which r²SCAN+U relaxed it, with its middle held.", "The remaining notes are on the crystal's structure and ground state.", "In our tests on oxides, the gap in r²SCAN with a U missed measured ones by 0.5 eV on average, and was about as often too wide as too narrow.", "r²SCAN+U can choose the wrong magnetic order, or give one to a crystal that really has none."], "caution": "Some of these results are doubtful; see the notes after them.", "structure": {"cell": {"a": 10.582, "b": 13.516, "c": 6.641}, "sites": [["Ba", "4e", 0, 0.25, 0.3913], ["Fe", "4a", 0, 0, 0], ["Fe", "8g", 0.25, 0.6319, 0.25], ["P", "4e", 0, 0.25, 0.8964], ["P", "8g", 0.25, 0.0716, 0.25], ["O", "8h", 0, 0.1563, 0.0269], ["O", "8i", 0.1174, 0.25, 0.7578], ["O", "16j", 0.1378, 0.0014, 0.7942], ["O", "16j", 0.2164, 0.1339, 0.4336]], "relaxed_in": "r²SCAN+U (U = 2.5 eV on Fe)", "starting_structure": "a calculated one from the Materials Project", "slab": {"atoms": 76, "thickness_A": 16.7, "surface_cell": {"a": 6.64, "b": 9.2, "gamma": 68.8}}}, "values": {"mean_surface_energy_J_per_m2": null, "ionisation_energy_eV": null, "electron_affinity_eV": null}, "ground_state": {"method": "r²SCAN+U", "program": "dft", "energy_above_hull_meV_per_atom": 0, "magnetic_order": "ferrimagnetic", "kind_of_order_is_decided_in_this_method": false}, "notes_on_the_results": {"notes": ["The slab, or the cell that it's set against, may not have kept the crystal's state of spins and orbitals, since the slab has under a quarter of that cell's gap. So its figures are unreliable, and none is given as a value.", "The remaining notes are on the crystal's structure and ground state.", "The magnetic order is undecided, since the lowest states are too close to rank with confidence.", "The gap depends on the order: in r²SCAN+U and on the same k-points, another state, with opposed spins and no net moment, has a gap that is 0.17 eV wider."], "on_the_method": {"known_error": "None applies, since it gives no value."}}, "run_times": {"this_property": ["The learned potential PET-OMat, first guess at the structure, which DFT may not use (38 atoms): 10 s on 4 vCPUs (Intel Xeon).", "The learned potential PET-OMat, screening and relaxations of candidate slabs, 4 runs: from 2.8 min (at most 96 atoms, 1 face) to 8.0 min (at most 200 atoms, 8 faces) on 16 vCPUs, summing to 20 min.", "r²SCAN+U relaxation in a fixed cell, 6 runs (spin-polarised): from 3.0 min (38 atoms, 75 k-points, 6 steps) to 17 min (114 atoms, 12 k-points, cell with vacuum, 7 steps) on 16 vCPUs (AMD EPYC), summing to 50 min.", "r²SCAN+U single point, 8 runs (spin-polarised): from 34 s (38 atoms, 75 k-points) to 34 min (114 atoms, 20 k-points, cell with vacuum) on 16 vCPUs (AMD EPYC), summing to 59 min.", "r²SCAN+U single point (114 atoms, 54 k-points, spin-polarised, cell with vacuum): 52 min on 32 vCPUs (AMD EPYC).", "r²SCAN+U single point with band energies, 3 runs (spin-polarised): from 15 s (38 atoms, 24 k-points, bands at 1 k-point) to 8.7 min (114 atoms, 15 k-points, bands at 17 k-points, cell with vacuum) on 16 vCPUs (AMD EPYC), summing to 9.2 min.", "HSE06 single point with band energies (38 atoms, 24 k-points, bands at 1 k-point, spin-polarised): 97 s on 32 vCPUs (AMD EPYC).", "HSE06 single point, with its SCF unconverged, 2 runs (76 atoms, 6 k-points, spin-polarised, cell with vacuum): 22 to 32 min each on 32 vCPUs (AMD EPYC).", "r²SCAN+U single point, with its SCF unconverged, 2 runs (114 atoms, 16 k-points, spin-polarised, cell with vacuum): 66 to 89 min each on 32 vCPUs (AMD EPYC).", "r²SCAN+U single point, out of memory (114 atoms, 16 k-points, spin-polarised, cell with vacuum): 23 s on 32 vCPUs (AMD EPYC).", "Together these used 176 vCPU-hours.", "These runs were for 3 cuts of its faces together."]}}